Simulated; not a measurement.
{"formula": "ScAg6Zn5", "space_group": "Cmmm", "property": "relaxed structure and formation energy", "method": {"name": "r²SCAN", "program": "dft", "known_error": "On alloys and other crystals with few anions or none in our tests, it missed measured formation enthalpies by 0.05 eV per atom and volumes by 1.5% on average. Its competing phases and elements may have used any of our builds. Put on one zero, their energies agreed within 0.13 meV per atom in nine of ten, but about one magnetic run in fifty ended in another state."}, "notes": ["The hull is built from a list of measured and predicted phases of these elements, in the same method. Most of those were relaxed by a learned potential and then loosely by DFT, which in a few left the potential's cell as it was.", "In our tests the cohesive energies of 22 transition metals missed by 0.4 eV per atom on average, and a compound carries its elements' errors in proportion.", "The states at the Fermi level are averaged over about 0.1 eV.", "A label such as Ag1 counts that element's sites, in the structure's order.", "The formation energy is relative to hcp Sc (ferromagnetic in r²SCAN, unlike the real metal; the moments lower that metal by about 40 meV per Sc atom), fcc Ag and hcp Zn.", "Our list of phases has no other structure of this formula, so none was compared."], "structure": {"cell": {"a": 4.32, "b": 12.766, "c": 7.051}, "sites": [["Sc", "2a", 0, 0, 0], ["Ag", "4l", 0, 0.5, 0.2605], ["Ag", "8n", 0, 0.1702, 0.2624], ["Zn", "2d", 0, 0, 0.5], ["Zn", "4i", 0, 0.331, 0], ["Zn", "4j", 0, 0.3381, 0.5]], "relaxed_in": "r²SCAN", "before_relaxation": {"source": "a calculated one from the Alexandria database", "space_group": "P2/m", "cell": {"a": 4.433, "b": 6.954, "c": 6.878, "beta": 108.14}, "sites": [["Sc", "1a", 0, 0, 0], ["Ag", "2j", 0.5, 0.2587, 0], ["Ag", "4o", 0.172, 0.2608, 0.3416], ["Zn", "1b", 0, 0.5, 0], ["Zn", "2m", 0.3342, 0, 0.6668], ["Zn", "2n", 0.3355, 0.5, 0.677]]}}, "values": {"formation_energy_eV_per_atom": -0.07, "energy_above_hull_meV_per_atom": 70, "cohesive_energy_eV_per_atom": 2.45, "band_gap_eV": 0.0, "states_at_fermi_level_per_eV_per_atom": 0.31, "unenhanced_sommerfeld_coefficient_mJ_per_K2_per_mol_of_atoms": 0.73, "density_g_per_cm3": 8.7, "volume_Å3_per_atom": 16.2, "magnetic_order": "none", "dimensions_of_bonding": 3, "is_polar": false, "nearest_neighbours_Å": {"Ag–Zn": 2.67, "Sc–Ag": 2.84}, "neighbours": {"Sc": "8 Ag (4 at 2.84 and 4 at 2.85 Å) and 4 Zn at 3.05 Å [cuboctahedron]", "Ag1": "6 Zn (2 at 2.67, 2 at 2.74 and 2 at 2.83 Å), 2 Sc at 2.84 Å and 4 Ag at 3.06 Å", "Ag2": "7 Zn at 2.72 to 2.84 Å, 1 Sc at 2.85 Å and 4 Ag (2 at 2.97 and 2 at 3.06 Å)", "Zn1": "8 Ag at 2.74 Å and 4 Zn at 2.99 Å [distorted cuboctahedron]", "Zn2": "8 Ag (2 at 2.76, 2 at 2.83 and 4 at 2.84 Å), 2 Zn at 2.99 Å and 2 Sc at 3.05 Å [cuboctahedron]", "Zn3": "8 Ag (2 at 2.67, 2 at 2.72 and 4 at 2.74 Å) and 4 Zn (2 at 2.99 and 2 at 3.12 Å)"}, "lowest_mixture_of_other_formulas": [{"formula": "Ag", "share_of_atoms": 0.5}, {"formula": "Sc3Zn17", "space_group": "Im-3", "share_of_atoms": 0.417, "formation_energy_eV_per_atom": -0.263, "structure_is_from": "the Materials Project"}, {"formula": "ScZn3", "space_group": "Pnma", "share_of_atoms": 0.083, "formation_energy_eV_per_atom": -0.359, "structure_is_by_analogy": true}], "energy_above_that_mixture_meV_per_atom": 70}, "notes_on_the_results": {"notes": ["DFT reaches this structure both by itself and after a learned potential has taken the relaxation's first steps. No distortion of lower symmetry was looked for, except any that an order of spins or orbitals brings, so the crystal may be unstable against one.", "The crystal's relaxation began in space group P2/m with 12 atoms in the primitive cell, and ended within 0.03 Å of the higher symmetry of space group Cmmm.", "No lower state came from starting with parallel or opposed spins."]}, "run_times": {"relaxation_and_ground_state": ["The learned potential PET-MAD, first guess at the structure, which DFT may not use (12 atoms): 12 s on 4 vCPUs (AMD EPYC).", "r²SCAN single point, 7 runs (12 atoms): from 12 s (162 k-points, light settings) to 26 s (162 k-points, spin-polarised, light settings) on 4 vCPUs (Intel Xeon), summing to 2.2 min.", "r²SCAN single point, 5 runs: from 11 s (12 atoms, 480 k-points) to 32 s (24 atoms, 96 k-points, spin-polarised, light settings) on 16 vCPUs, summing to 2.0 min.", "r²SCAN relaxation, 3 runs (12 atoms): from 9 s (72 k-points, 4 steps) to 43 s (216 k-points, 13 steps) on 16 vCPUs, summing to 65 s.", "r²SCAN single point with band energies (12 atoms, 216 k-points, bands at 208 k-points): 13 s on 16 vCPUs (AMD EPYC).", "Together these used 63 vCPU-minutes."]}}